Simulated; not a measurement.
{"formula": "Ba3ThZr2O9", "space_group": "P-3m1", "property": "effective masses", "method": {"name": "r²SCAN without spin–orbit coupling or phonons, as the bare bands' conductivity masses, averaged over each edge's carriers at 300 K", "program": "The DFT code and BoltzTraP2 26.3.1", "known_error": "We have no test on the bands of thorium, whose masses depend strongly on the functional."}, "notes": ["A carrier's mass is the harmonic mean over directions.", "The distance to the next band is the least at one k-point, among the states within 0.1 eV of the edge.", "In reality an actinide's 5f bands are much changed by spin–orbit coupling and by correlation, which are left out, so the figures for any edge that is made of them are only a rough guide.", "The remaining notes are on the crystal's structure and ground state.", "The gap in r²SCAN is typically 20 to 30% too narrow, by our tests.", "With spin–orbit coupling a gap in r²SCAN is usually too narrow, so it needn't be nearer the real one than the gap without."], "values": {"electron_mass_mₑ": 0.7, "electron_masses_by_direction_mₑ": {"in the ab plane": 0.7, "along c": 0.69}, "electron_density_of_states_mass_mₑ": 1.2, "effective_density_of_conduction_states_at_300_K_per_cm3": 3.3e+19, "conduction_bottom_at": "Γ", "distance_to_the_next_conduction_band_eV": 0.0, "hole_mass_mₑ": 1.3, "hole_masses_by_direction_mₑ": {"in the ab plane": 1.5, "along c": 1.1}, "hole_density_of_states_mass_mₑ": 2.3, "effective_density_of_valence_states_at_300_K_per_cm3": 8.5e+19, "valence_top_at": "K", "distance_to_the_next_valence_band_eV": 0.03}, "structure": {"cell": {"a": 6.094, "c": 7.552}, "sites": [["Ba", "1a", 0, 0, 0], ["Ba", "2d", "1/3", "2/3", 0.3153], ["Th", "1b", 0, 0, 0.5], ["Zr", "2d", "1/3", "2/3", 0.8403], ["O", "3e", 0.5, 0, 0], ["O", "6i", 0.1727, 0.8273, 0.6814]], "relaxed_in": "r²SCAN", "starting_structure": "a calculated one from the Alexandria database"}, "ground_state": {"method": "r²SCAN", "program": "dft", "energy_above_hull_meV_per_atom": 48, "magnetic_order": "none"}, "notes_on_the_results": {"notes": ["Two bands meet at the conduction bottom, to within 5 meV."]}, "run_times": {"this_property": ["r²SCAN single point with band energies (15 atoms, 36 k-points, bands at 38 k-points): 11 s on 4 vCPUs (AMD EPYC).", "r²SCAN single point with band energies, 5 runs (15 atoms, 36 k-points): from 13 s (bands at 105 k-points) to 50 s (bands at 320 k-points) on 16 vCPUs (Intel Xeon), summing to 2.4 min.", "BoltzTraP2, band interpolation and Boltzmann transport (15 atoms, 8 bands, 591 irreducible k-points): 19 s on 4 vCPUs (Intel Xeon).", "Together these used 40 vCPU-minutes."]}}